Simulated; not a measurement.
{"formula": "Na2BeSnAs2", "space_group": "P3m1", "property": "relaxed structure and formation energy", "method": {"name": "r²SCAN", "program": "dft", "known_error": "On layered and molecular crystals in our tests, it missed measured formation enthalpies by 0.09 eV per atom on average, and without dispersion forces made volumes 4% too large. Its competing phases and elements may have used any of our builds. Put on one zero, their energies agreed within 0.13 meV per atom in nine of ten, but about one magnetic run in fifty ended in another state."}, "notes": ["A learned potential took the relaxation's first steps, and DFT finished it. No distortion of lower symmetry was looked for, except any that an order of spins or orbitals brings, so the crystal may be unstable against one.", "The values with spin–orbit coupling rest on a further run, with no atom moved. All the others leave it out.", "The hull is built from a list of measured and predicted phases of these elements, in the same method. Most of those were relaxed by a learned potential and then loosely by DFT, which in a few left the potential's cell as it was.", "A label such as Na1 counts that element's sites, in the structure's order.", "Our list of phases has no other structure of this formula, so none was compared.", "With spin–orbit coupling a gap in r²SCAN is usually too narrow, so it needn't be nearer the real one than the gap without."], "values": {"formation_energy_eV_per_atom": -0.448, "energy_above_hull_meV_per_atom": 27, "cohesive_energy_eV_per_atom": 2.94, "band_gap_eV": 0.87, "gap_is_direct": false, "least_direct_gap_eV": 1.39, "density_g_per_cm3": 3.88, "volume_Å3_per_atom": 23.06, "magnetic_order": "none", "formation_energy_with_spin_orbit_eV_per_atom": -0.447, "band_gap_with_spin_orbit_eV": 0.74, "least_direct_gap_with_spin_orbit_eV": 1.26, "dimensions_of_bonding": 2, "is_polar": true, "nearest_neighbours_Å": {"Be–As": 2.25, "Sn–As": 2.65, "Na–As": 3.02}, "neighbours": {"Na1": "3 As at 3.15 Å [NaAs₃, with angles of 76°]", "Na2": "6 As (3 at 3.02 and 3 at 3.19 Å) and 3 Be at 3.17 Å [NaAs₆ octahedron, angles 75 to 102°]", "Be": "3 As at 2.25 Å [BeAs₃ trigonal plane]", "Sn": "3 As at 2.65 Å [SnAs₃ trigonal pyramid]", "As1": "3 Sn at 2.65 Å and 3 Na at 3.02 Å [AsSn₃Na₃ octahedron, angles 80 to 94°]", "As2": "3 Be at 2.25 Å and 6 Na (3 at 3.15 and 3 at 3.19 Å) [AsBe₃Na₆ tricapped trigonal prism]"}, "shortest_distances_of_other_pairs_Å": {"Na–Be": 3.16, "Na–Sn": 3.48, "Na–Na": 3.89, "Be–Be": 3.89, "Sn–Sn": 3.89}, "lowest_mixture_of_other_formulas": [{"formula": "NaBeAs", "space_group": "P6_3/mmc", "share_of_atoms": 0.5, "formation_energy_eV_per_atom": -0.533, "structure_is_from": "the Materials Project"}, {"formula": "NaSnAs", "space_group": "P6_3mc", "share_of_atoms": 0.5, "formation_energy_eV_per_atom": -0.416, "structure_is_by_analogy": true}], "energy_above_that_mixture_meV_per_atom": 27}, "structure": {"cell": {"a": 3.893, "c": 10.544}, "sites": [["Na", "1a", 0, 0, 0], ["Na", "1a", 0, 0, 0.4232], ["Be", "1b", "1/3", "2/3", 0.2112], ["Sn", "1c", "2/3", "1/3", 0.7482], ["As", "1b", "1/3", "2/3", 0.6146], ["As", "1c", "2/3", "1/3", 0.2088]], "relaxed_in": "r²SCAN", "before_relaxation": {"source": "a calculated one from the Open Quantum Materials Database", "space_group": "P3m1", "cell": {"a": 3.899, "c": 10.503}, "sites": [["Na", "1a", 0, 0, 0], ["Na", "1a", 0, 0, 0.4235], ["Be", "1b", "1/3", "2/3", 0.2114], ["Sn", "1c", "2/3", "1/3", 0.7527], ["As", "1b", "1/3", "2/3", 0.6156], ["As", "1c", "2/3", "1/3", 0.2087]]}}, "notes_on_the_results": {"notes": ["Through its 3 As, Na1 shares a face with 1 Na, edges with 3 Be, and corners with 12 Na (Na–As–Na 76 to 138°) and 3 Be. Through its 6 As, Na2 shares a face with 1 Na, edges with 6 Na, 3 Be and 3 Sn, and corners with 6 Na (Na–As–Na 138°), 3 Be and 3 Sn. Through its 3 As, Be shares edges with 6 Na, and corners with 6 Na and 6 Be (Be–As–Be 120°). Through its 3 As, Sn shares edges with 3 Na, and corners with 3 Na and 6 Sn (Sn–As–Sn 94°).", "The strongest bonds, judged by their lengths, form layers, and the shortest contact between those is Na–Sn at 3.48 Å.", "The formation energy is relative to bcc Na, hcp Be, grey Sn and black As (not its usual form).", "No moments survive from a start with parallel spins.", "The band gap is indirect, from Γ to L. The least direct gap lies at A.", "At its size, the gap in r²SCAN is typically 20 to 40% too narrow, by our tests, and can be under half the real one."]}, "run_times": {"relaxation_and_ground_state": ["The learned potential PET-MAD, first guess at the structure, which DFT may not use (6 atoms): 12 s on 4 vCPUs (AMD EPYC).", "r²SCAN single point, 3 runs (6 atoms): from 7 s (72 k-points, spin-polarised) to 12 s (400 k-points) on 4 vCPUs (Intel Xeon), summing to 27 s.", "r²SCAN relaxation (6 atoms, 144 k-points, 5 steps): 9 s on 4 vCPUs (Intel Xeon).", "r²SCAN single point with band energies, 3 runs (6 atoms, 192 k-points): from 10 s (bands at 12 k-points) to 20 s (bands at 116 k-points) on 4 vCPUs (Intel Xeon), summing to 42 s.", "r²SCAN+SOC single point with band energies (6 atoms, 144 k-points, bands at 10 k-points): 18 s on 4 vCPUs (Intel Xeon).", "r²SCAN+SOC single point with band energies (6 atoms, 144 k-points, with a search for the band edges over many further k-points): 8 s on 16 vCPUs (Intel Xeon).", "Together these used 9.3 vCPU-minutes."]}}